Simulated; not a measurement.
{"formula": "CaCe2RhPt2Pb3", "space_group": "Amm2", "property": "Bader charges", "method": {"name": "r²SCAN, with Bader's analysis of the density", "program": "our DFT code", "known_error": "In our tests on over 100 crystals, our DFT code's and VASP's mean charges of an element differed by 0.01 e in the median, and by about 0.3 e at most, in perchlorates, where our DFT code's match a calculation with all the electrons."}, "notes": ["A Bader charge is not an oxidation state: in a salt it's usually smaller, and in an alloy it also counts how the atoms share the space.", "Our own script averages the atoms' charges, and gives any maximum of the density on a bond between two like atoms of a non-metal or metalloid to those atoms.", "Electrons between the atoms, as in an electride, count as an atom's unless the density has a maximum there.", "The values leave out spin–orbit coupling.", "The remaining notes are on the crystal's structure and ground state.", "r²SCAN leaves the 4f electron of trivalent Ce at the Fermi level, which can make an insulator a metal. A partly filled 4f shell has several states in r²SCAN, and a calculation can end in one that is up to 0.1 eV per atom above the lowest.", "r²SCAN can give a metal moments that are too large, or that the real one lacks, and can choose the wrong order."], "caution": "The crystal's structure or ground state is in some doubt; see the notes after the results.", "values": {"mean_charges_e": {"Ca": 1.39, "Ce": 1.51, "Rh": -0.85, "Pt": -1.48, "Pb": -0.2}, "mean_basin_volumes_Å3": {"Ca": 13.8, "Ce": 20.6, "Rh": 21.3, "Pt": 28.3, "Pb": 26.3}}, "structure": {"cell": {"a": 3.965, "b": 13.637, "c": 7.832}, "sites": [["Ca", "2a", 0, 0, 0], ["Ce", "4d", 0, 0.2057, 0.3884], ["Rh", "2a", 0, 0, 0.5853], ["Pt", "4e", 0.5, 0.1733, 0.0993], ["Pb", "2b", 0.5, 0, 0.3278], ["Pb", "4e", 0.5, 0.1237, 0.7257]], "relaxed_in": "r²SCAN", "starting_structure": "a calculated one from the Open Quantum Materials Database"}, "ground_state": {"method": "r²SCAN", "program": "our DFT code", "energy_above_hull_meV_per_atom": 0, "magnetic_order": "antiferromagnetic", "kind_of_order_is_decided_in_this_method": false}, "notes_on_the_results": {"notes": ["The remaining notes are on the crystal's structure and ground state.", "The magnetic order is undecided, since the lowest states are too close to rank with confidence."]}, "run_times": {"this_property": ["Our DFT code, r²SCAN single point with Bader charges (18 atoms, 240 k-points, spin-polarised): 2.2 min on 16 vCPUs (AMD EPYC)."]}}